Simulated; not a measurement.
{"formula": "CsUSe2", "space_group": "P6_3/mmc", "property": "magnetic ground state among collinear orders", "method": {"name": "r²SCAN+rVV10", "program": "dft", "known_error": "On compounds of Ce, Yb and the actinides in our tests, it told rightly whether a magnet has a net moment or is an antiferromagnet in 29 of 41, and gave moments to 30 of 43 that have no magnetic order. Its competing phases and elements may have used any of our builds. Put on one zero, their energies agreed within 0.13 meV per atom in nine of ten, but about one magnetic run in fifty ended in another state."}, "notes": ["The moments are spins alone, and a site's is that within a sphere whose radius is about 0.4 of its atom's shortest bond.", "The values with spin–orbit coupling rest on a further run, with no atom moved and the spins started along c. All the others leave it out. A small change in an actinide's spin doesn't show that the coupling matters little.", "The polarisation is averaged over about 0.1 eV.", "A partly filled 5f shell has several states in r²SCAN, and a calculation can end in one that is up to 0.1 eV per atom above the lowest, with another gap and another ranking of the magnetic orders.", "The moments on uranium are the spins alone, without the orbital moment, which opposes the spin and is usually as large or larger. The real moments on uranium, and their order, may be quite different, or they may vanish.", "r²SCAN+rVV10 can give a metal moments that are too large, or that the real one lacks, and can choose the wrong order."], "caution": "Some of these results are doubtful; see the notes after them.", "structure": {"cell": {"a": 4.296, "c": 16.793}, "sites": [["Cs", "2c", "1/3", "2/3", 0.25], ["U", "2a", 0, 0, 0], ["Se", "4f", "1/3", "2/3", 0.5966]], "relaxed_in": "r²SCAN+rVV10", "starting_structure": "a calculated one from the Alexandria database"}, "values": {"magnetic_order": "ferromagnetic", "kind_of_order_is_decided_in_this_method": false, "net_moment_μB_per_formula_unit": 3.0, "magnetisation_T": 0.26, "site_moments_μB": {"U": 2.66, "Se": -0.04}, "spin_polarisation_at_fermi_level_percent": 100, "whole_band_gap_of_the_insulating_spin_eV": 2.79, "with_spin_orbit": {"sizes_of_spin_moments_μB": {"U": 2.52}, "net_spin_moment_μB_per_formula_unit": 2.89}, "without_it_on_the_same_k_points": {"sizes_of_spin_moments_μB": {"U": 2.66}, "net_spin_moment_μB_per_formula_unit": 3.0}, "list_of_orders": [{"order": "parallel spins", "energy_meV_per_magnetic_atom": 0}, {"order": "spins opposed in none of the U–U pairs at 4.30 Å and half at 8.40 Å", "energy_meV_per_magnetic_atom": 0.7}, {"order": "spins opposed in none of the U–U pairs at 4.30 Å and all at 8.40 Å", "energy_meV_per_magnetic_atom": 2.4}, {"order": "spins opposed in 1/3 of the U–U pairs at 4.30 Å and none at 8.40 Å", "energy_meV_per_magnetic_atom": 21}]}, "ground_state": {"method": "r²SCAN+rVV10", "program": "dft", "energy_above_hull_meV_per_atom": 0}, "notes_on_the_results": {"notes": ["By their coarse meshes of k-points, the list's energies can be several meV off.", "The magnetic order is undecided, since the lowest states are too close to rank with confidence. One of them has opposed spins and no net moment, and the values are for another.", "This is the lowest state found from nine collinear starts. The list's distances and energies, per U, are from rougher runs with fewer k-points, on the structure relaxed from parallel spins. With the full k-points, and relaxed only where that promised a gain, the best other state lies 0.6 meV per U higher. The list leaves out further states, from +31 up.", "It is a half-metal, with its gap in the minority spin. r²SCAN puts the filled 5f levels of uranium too high and the empty ones too low, which can close a gap, and then makes its magnetic order and spin polarisation unreliable.", "The ground state's bands, in r²SCAN+rVV10, touch or overlap only slightly, and that functional can close a real gap.", "Spin–orbit coupling takes the ground state's density of states at the Fermi level from 0.10 to 0.23 per eV per atom."]}}